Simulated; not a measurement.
{"formula": "LaSi2P6", "space_group": "Cmc2_1", "property": "point defect", "of": {"defect": "interstitial H"}, "method": {"name": "DD-RSH-CAM supercell at one k-point, with the atoms held where r²SCAN left them after a search in PBEsol, and corrected for its size", "program": "VASP 6.6.1, with our DFT code for the band gap and the permittivities, and pydefect 0.10.1 for the correction", "known_error": "This sort of defect wasn't checked systematically, but donors' levels deeper than 0.1 eV were 0.4 eV from measured ones on average, and anion vacancies' 0.2 eV."}, "notes": ["Charges from +1 to −1 were calculated, in a supercell of 72 atoms whose images lie 10.2 Å apart. There, at one mean-value k-point, away from Γ, VASP relaxed twelve defect structures with PBEsol, and then, with r²SCAN, the best at each charge that the defect held. A relaxation stops, often at its first step in the second functional, once it is predicted to gain under 4 meV more in the first or 8 meV in the second, and that gain is counted. One that runs out of steps may have up to 50 meV left. The size correction (after Kumagai and Oba) uses a static permittivity of 13.4 to 15.2 by axis.", "Only its likeliest places were calculated, so a lower one may have been missed. Only the nearest neighbours are listed, so longer bonds may be left out."], "caution": "Some of these results are doubtful; see the notes after them.", "values": {"host_band_gap_eV": 1.43, "stable_charges": [1, -1], "transition_levels": [{"charges": "+1/-1", "above_valence_band_eV": 1.01, "below_conduction_band_eV": 0.42}]}, "structure": {"cell": {"a": 10.183, "b": 28.373, "c": 10.474}, "sites": [["La", "4a", 0, 0.0413, 0], ["La", "4a", 0, 0.234, 0.4611], ["La", "4a", 0, 0.31, 0.9804], ["La", "4a", 0, 0.4187, 0.575], ["Si", "8b", 0.1608, 0.0807, 0.3981], ["Si", "8b", 0.1707, 0.4336, 0.2164], ["Si", "8b", 0.1712, 0.1785, 0.1899], ["Si", "8b", 0.1772, 0.1649, 0.8569], ["P", "4a", 0, 0.0429, 0.2981], ["P", "4a", 0, 0.0774, 0.7182], ["P", "4a", 0, 0.1554, 0.7239], ["P", "4a", 0, 0.2267, 0.1732], ["P", "4a", 0, 0.3173, 0.6979], ["P", "4a", 0, 0.3455, 0.3666], ["P", "4a", 0, 0.4257, 0.9362], ["P", "4a", 0, 0.4683, 0.113], ["P", "8b", 0.1537, 0.0478, 0.5964], ["P", "8b", 0.1553, 0.3547, 0.223], ["P", "8b", 0.1604, 0.458, 0.8238], ["P", "8b", 0.1653, 0.2669, 0.6898], ["P", "8b", 0.1995, 0.4707, 0.4014], ["P", "8b", 0.2035, 0.156, 0.3953], ["P", "8b", 0.2053, 0.1233, 0.0386], ["P", "8b", 0.2063, 0.2415, 0.8851]], "relaxed_in": "r²SCAN", "starting_structure": "a calculated one from the Materials Project"}, "ground_state": {"method": "r²SCAN", "program": "our DFT code", "energy_above_hull_meV_per_atom": 0, "magnetic_order": "none"}, "notes_on_the_results": {"notes": ["VASP then ran DD-RSH-CAM on two of the defect's structures and on the perfect cell, with the atoms held. Those are the states that were stable in r²SCAN or might become so, and the hybrid hasn't tested any other charge. The valence-band top is the perfect cell's highest level, moved by r²SCAN's step from its k-point to the true top, and the gap of 1.4 eV is DD-RSH-CAM's by our DFT code. DD-RSH-CAM's share of exact exchange falls from 100% at short range to 9% at long range, which is the inverse of the crystal's electronic permittivity, and is half way between at 0.4 Å.", "As the Fermi level rises through the gap, the defect's charge goes from +1 to −1. (+1/−1) lies 1.01 eV above the valence-band top and 0.42 eV below the conduction-band bottom. It takes more than one electron at once (negative U), and there the charge 0 lies 0.36 eV higher by a hydrogen-like estimate.", "Counting from the valence-band top, the study from r²SCAN's energies, in HSE06's gap of 1.5 eV, has (+1/−1) at 0.99 eV. That puts (+1/−1) 0.47 eV below HSE06's conduction-band bottom.", "At a charge of +1, it has 1 P at 1.43 Å. At a charge of −1, it has 1 P at 1.47 Å.", "Much of the conduction-band bottom lies on La, whose 4f levels r²SCAN misplaces, so the defect's levels are less sure than usual.", "The remaining notes are on the crystal's structure and ground state.", "At its size, the gap in r²SCAN is typically 20 to 40% too narrow, by our tests, and can be under half the real one."]}, "run_times": {"this_property": ["Our DFT code, r²SCAN DFPT permittivity and Born charges with their ground state (72 atoms, 3×3×3 k-mesh, further k-points of its own for the field's response): 8.7 min on 16 vCPUs (AMD EPYC).", "Our DFT code, RPA@r²SCAN dielectric matrix at one q-point with its ground state (72 atoms, 1 k-point, 6,312 empty bands, 100 eV screening cutoff): 15 min on 16 vCPUs (AMD EPYC).", "Our DFT code, DD-RSH-CAM single point (72 atoms, 6 k-points): 10 min on 32 vCPUs (AMD EPYC).", "Our DFT code, DD-RSH-CAM's screened stand-in single point with band energies (72 atoms, 6 k-points, bands at 3 k-points): 47 min on 32 vCPUs (AMD EPYC).", "Our DFT code, r²SCAN single point (72 atoms, 15 k-points): 26 s on 16 vCPUs (AMD EPYC).", "Our DFT code, HSE06 single point with band energies (72 atoms, 6 k-points, bands at 3 k-points): 45 min on 32 vCPUs (AMD EPYC).", "Our DFT code, r²SCAN single point with band energies (72 atoms, 15 k-points, bands at 4 k-points): 34 s on 16 vCPUs (AMD EPYC).", "Our DFT code, r²SCAN DFPT Γ-point phonons, permittivity and Born charges with their ground state (72 atoms, 3×3×3 k-mesh, further k-points of its own for the field's response): 34 min on 16 vCPUs (AMD EPYC).", "pydefect, finite-size charge corrections, 14 runs: 2 to 3 s each on 4 vCPUs (AMD EPYC), summing to 36 s.", "Its runs, timed or not, include those on the perfect crystal, and the semilocal search for the defect's structures."]}}